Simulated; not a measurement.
{"formula": "Tl4SnS3", "space_group": "P4/ncc", "property": "band gap", "method": {"name": "HSE06, without phonons or spin–orbit coupling, but for the values that name the coupling", "program": "dft", "known_error": "In our tests on 27 semiconductors to which it gave under 1 eV, HSE06 missed the measured gap by 0.2 eV on average."}, "notes": ["HSE06's band edges were sought on its k-mesh, at points where the ground state's bands lie at or near their edges, and where its own levels pointed to a narrower gap. So a place that symmetry doesn't fix is usually taken from those bands, and is only rough.", "The change that spin–orbit coupling makes to the gap is from HSE06 made self-consistent with it.", "In our tests on 16 gaps under 4 eV, HSE06 with the coupling was 0.2 eV narrower than measured on average, and it can be 1 eV narrower in an ionic crystal.", "Coordinates of k are in the reciprocal axes of the conventional cell."], "caution": "The crystal's structure or ground state is in some doubt; see the notes after the results.", "values": {"band_gap_eV": 0.8, "gap_type": "indirect", "valence_top_at": "Γ", "conduction_bottom_at": "near k = (0, 0, 0.33)", "least_direct_gap_eV": 0.88, "least_direct_gap_at": "near k = (0, 0, 0.33)", "band_gap_with_spin_orbit_eV": 0.67, "least_direct_gap_with_spin_orbit_eV": 0.75}, "structure": {"origin_choice": 2, "cell": {"a": 7.972, "c": 13.669}, "sites": [["Tl", "16g", 0.0948, 0.6019, 0.1019], ["Sn", "4c", 0.25, 0.25, 0.24], ["S", "4c", 0.25, 0.25, 0.4234], ["S", "8f", 0.0826, 0.9174, 0.25]], "relaxed_in": "r²SCAN+rVV10", "starting_structure": "a calculated one from the Materials Project"}, "ground_state": {"method": "r²SCAN+rVV10", "program": "dft", "energy_above_hull_meV_per_atom": 28, "band_gap_eV": 0.59, "band_gap_with_spin_orbit_eV": 0.46, "magnetic_order": "none"}, "notes_on_the_results": {"notes": ["At their nearest, the two edges' k-points lie 0.15 Å⁻¹ apart.", "The coupling changes the ground state's gap by at most a third, and on average narrows its direct gaps by under a third of the least one, so the bands are taken not to be inverted by it.", "The remaining notes are on the crystal's structure and ground state.", "The ground state's band edges weren't searched for again with spin–orbit coupling, so its gap with that may be too wide."]}, "run_times": {"this_property": ["HSE06 single point with band energies, 3 runs (32 atoms): from 26 s (8 k-points, bands at 3 k-points) to 50 s (18 k-points, bands at 3 k-points) on 32 vCPUs (AMD EPYC), summing to 1.9 min.", "HSE06+SOC single point with band energies (32 atoms, 18 k-points, bands at 1 k-point): 3.4 min on 32 vCPUs (AMD EPYC).", "Together these used 2.8 vCPU-hours."]}}